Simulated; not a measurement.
{"formula": "Fe7Ge4", "space_group": "Cmcm", "property": "Bader charges", "method": {"name": "r²SCAN, with Bader's analysis of the density", "program": "our DFT code", "known_error": "In our tests on over 100 crystals, our DFT code's and VASP's mean charges of an element differed by 0.01 e in the median, and by about 0.3 e at most, in perchlorates, where our DFT code's match a calculation with all the electrons."}, "notes": ["Sites are numbered by element in the order of the structure's list, and are given only where an element's atoms differ by 0.05 e or more.", "A Bader charge is not an oxidation state: in a salt it's usually smaller, and in an alloy it also counts how the atoms share the space.", "Our own script averages the atoms' charges, and gives any maximum of the density on a bond between two like atoms of a non-metal or metalloid to those atoms.", "Electrons between the atoms, as in an electride, count as an atom's unless the density has a maximum there.", "The remaining notes are on the crystal's structure and ground state.", "r²SCAN puts the magnetic metals Cr, Fe and Co too low in energy beside many of their compounds, so one that has been made can seem unstable, most of all where that element is among its competing phases.", "r²SCAN can give a metal moments that are too large, or that the real one lacks, and can choose the wrong order."], "caution": "The crystal's structure or ground state is in some doubt; see the notes after the results.", "structure": {"cell": {"a": 8.165, "b": 13.901, "c": 4.994}, "sites": [["Fe", "4a", 0, 0, 0], ["Fe", "4b", 0, 0.5, 0], ["Fe", "4c", 0, 0.1629, 0.25], ["Fe", "8d", 0.25, 0.25, 0], ["Fe", "8g", 0.2315, 0.9115, 0.25], ["Ge", "4c", 0, 0.3404, 0.25], ["Ge", "4c", 0, 0.8046, 0.25], ["Ge", "8g", 0.2241, 0.5876, 0.25]], "relaxed_in": "r²SCAN", "starting_structure": "a calculated one from the Alexandria database"}, "values": {"mean_charges_e": {"Fe": 0.19, "Ge": -0.33}, "charges_of_unlike_sites_e": {"Fe1": 0.19, "Fe2": 0.22, "Fe3": 0.18, "Fe4": 0.24, "Fe5": 0.13, "Ge1": -0.23, "Ge2": -0.37, "Ge3": -0.37}, "mean_basin_volumes_Å3": {"Fe": 11.2, "Ge": 15.8}}, "ground_state": {"method": "r²SCAN", "program": "our DFT code", "energy_above_hull_meV_per_atom": 92, "magnetic_order": "ferrimagnetic", "kind_of_order_is_decided_in_this_method": false}, "notes_on_the_results": {"notes": ["The remaining notes are on the crystal's structure and ground state.", "The crystal's relaxation began in space group P6_3/mmc with 22 atoms in the primitive cell, and didn't keep that symmetry.", "The magnetic order is undecided, since the lowest states are too close to rank with confidence.", "Against the structure on which the magnetic orders were first compared, the lowest one's relaxation shifts atoms by up to 0.14 Å."]}, "run_times": {"this_property": ["Our DFT code, r²SCAN single point with Bader charges (22 atoms, 360 k-points, spin-polarised): 2.1 min on 16 vCPUs (AMD EPYC)."]}}